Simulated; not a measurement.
{"material": "amorphous SiO₂/largely crystalline HfO₂ with an oxide layer of 75% Dy and 25% Cs", "family": "dipole layers between amorphous silica and largely crystalline hafnia", "design": {"dopant": "Dy", "codopant": "Cs", "share": 25}, "added_cations_1e14_per_cm2": {"Cs": 1.81, "Dy": 5.44}, "method": "Learned potentials made this structure. NEP89 quenched the two films, and PET-MAD relaxed them, and then, with every mass set to 25 u, melted the middle of the stack at 5000 K, held it at 3200 K for 4.5 ps, cooled it to 1400 K in 9 ps and then to 100 K, and relaxed it. r²SCAN in our DFT code at 500 eV (PAW, Γ point, dipole correction) then relaxed it for up to 12 steps, towards 0.12 eV/Å. Atoms tagged 0 stayed where the potentials put them, and those tagged 2 moved as one body. The undoped stacks' and crystalline oxides' values were calculated beforehand in our DFT code, with the same PAW files. A threshold shift is the vacuum step of a blank, which is the same stack with a layer of HfO₂, less this stack's. The learned potential is poor for open 4f shells, so it melted Y in place of Dy, and only the DFT relaxation tells the two apart. There Dy is trivalent, with its 4f electrons held in the core, so their levels are left out of the gap.", "check_against_measurements": "This method missed its check: for six elements, differences between mean shifts were 0.32 V off, where 0.25 was allowed and predicting no change gives 0.44. That supports a large change's direction, and not its size. The other quantities are unchecked. No measured shift was compared for Cs. Measured with Dy alone, in other stacks: about −0.25 V from a 1 nm cap, of which an unknown share reached the interface (Van Elshocht et al., Journal of Vacuum Science and Technology B 27, 209, 2009).", "limits": "There is no silicon channel, gate metal or fixed charge, and the layer was put at the interface by hand. The potentials have no explicit long-range electrostatics. PET-MAD's energies favour large dipoles more than r²SCAN's do, so it probably exaggerates differences between layers. The slab's free faces can set its gap. The melt's height is fixed by an assumed volume for each oxide, which the added thickness mostly repeats.", "note": "This is one small glass. Its step scatters from glass to glass by 0.6 to 1.2 V, depending on the layer, so only the mean of many is a prediction. A state's shares are as our DFT code divides it among the atoms, and another division would give other shares.", "caution": "Some of these results are doubtful; see the notes after them.", "zero_of_the_shifts": "The blank only adds HfO₂ to HfO₂, which should shift nothing, yet its vacuum step lies 0.26 ± 0.05 V from that of the stack with no layer, for an unknown cause. So the zero of these shifts is unsure by about that much, and those from the blank were mostly more negative than the measured ones.", "threshold_shift_of_all_cells_V": {"mean": -0.76, "standard_error": 0.079, "cells": 125, "mean_from_the_stack_with_no_layer": -0.489}, "r2SCAN": {"vacuum_step_hafnia_less_silica_eV": -0.973, "slab_gap_eV": 3.92, "highest_filled_state_shares": {"Si": 0.0, "O": 0.95, "Hf": 0.03, "Dy": 0.02, "Cs": 0.0}, "lowest_empty_state_shares": {"Si": 0.0, "O": 0.39, "Hf": 0.61, "Dy": 0.0, "Cs": 0.0}, "threshold_shift_V": -1.332, "largest_force_left_eV_per_angstrom": 0.101, "dopants": {"Cs": {"effective_coordination_number": 6.94, "oxygen_bond_angstrom": 3.174, "share_of_its_oxygens_on_Si": 0.6, "share_of_its_oxygens_on_Hf": 0.4}, "Dy": {"effective_coordination_number": 5.76, "oxygen_bond_angstrom": 2.289, "share_of_its_oxygens_on_Si": 0.41, "share_of_its_oxygens_on_Hf": 0.66}}, "Si_O_Si_bridges": 43, "oxygens_on_one_Si": 10, "O_O_bonds": 0}, "structure_from_the_learned_potentials": {"cell_angstrom": [10.5, 10.5, 30.0], "elements": "Si O Si Si Si O O Si O O Si O O O O O Si O Si O O O O Si O Si Si O O O O Si O O O Si Si Si O O O Si Si Si Si O Si O O O O O O Si O O Si O O O O O O O O O Si O O Si O O Hf Hf O O O O Hf O Hf O O O O O O O Hf O O O O Hf Hf O O O Hf Hf O O Hf Hf O O O Hf O O O O O O O Hf Hf O Hf O O O O O O O O Hf O Hf O Hf Hf O O Hf O Hf O Hf O Hf Hf O Dy O O Dy O O Dy Cs O Cs O O O Dy Dy O Dy O", "tags": "000101000001100001110101011000110100001110110110101011000011010011101011212221211122111211212222122122212211221122212211112211121211211221221111111111111111111111", "positions_angstrom": [[4.517, 4.554, 6.414], [3.075, 4.313, 7.107], [4.161, 9.939, 6.431], [6.636, 9.522, 12.049], [8.043, 7.101, 6.496], [3.976, 0.626, 10.526], [4.951, 3.144, 5.757], [3.866, 0.668, 8.912], [1.1, 3.578, 8.774], [8.564, 9.489, 8.862], [5.426, 1.963, 6.774], [10.16, 0.63, 10.62], [0.223, 1.764, 13.009], [9.339, 2.092, 8.502], [1.422, 2.11, 6.666], [8.844, 5.83, 5.9], [1.598, 0.598, 7.247], [1.824, 7.325, 12.051], [3.271, 1.573, 11.683], [8.089, 9.776, 11.417], [9.036, 8.365, 6.558], [6.799, 6.306, 12.329], [6.899, 2.22, 7.34], [6.848, 7.112, 13.833], [2.257, 0.732, 8.726], [5.582, 6.882, 11.296], [9.299, 9.749, 10.357], [7.51, 6.721, 7.994], [4.508, 1.939, 8.128], [8.569, 0.456, 6.605], [6.917, 2.657, 10.845], [0.318, 7.907, 12.166], [5.689, 4.797, 7.52], [4.23, 6.548, 12.046], [2.621, 10.382, 6.211], [6.006, 6.187, 8.293], [9.541, 4.578, 6.615], [8.461, 1.982, 7.121], [6.023, 0.47, 12.367], [5.793, 6.095, 9.899], [10.317, 8.551, 10.738], [9.264, 9.726, 7.395], [6.065, 2.108, 12.091], [2.998, 6.84, 13.101], [1.624, 3.633, 7.221], [1.885, 2.187, 11.05], [0.328, 1.884, 11.39], [5.227, 0.574, 5.959], [5.804, 8.486, 11.103], [0.638, 4.596, 6.356], [4.481, 2.578, 12.054], [5.017, 7.252, 7.572], [0.156, 8.83, 13.458], [1.508, 1.499, 14.071], [9.304, 4.631, 8.249], [4.519, 5.859, 5.423], [5.155, 7.275, 5.946], [0.322, 10.137, 7.44], [6.797, 8.71, 13.469], [2.731, 0.951, 13.088], [6.736, 7.377, 5.562], [2.608, 6.75, 16.403], [4.384, 8.617, 5.524], [4.37, 9.854, 8.07], [8.308, 6.793, 14.49], [9.949, 3.248, 10.78], [9.654, 5.986, 13.866], [8.979, 3.137, 6.099], [1.253, 0.337, 15.18], [10.008, 3.449, 9.134], [6.826, 2.851, 13.32], [9.262, 4.456, 13.739], [3.601, 2.924, 23.057], [2.06, 6.658, 20.432], [8.844, 1.513, 22.572], [3.603, 1.552, 24.532], [1.854, 4.042, 22.755], [0.173, 4.826, 17.006], [0.102, 2.927, 23.052], [9.322, 4.947, 19.912], [3.402, 3.773, 18.977], [1.514, 2.518, 18.659], [5.349, 1.513, 22.571], [3.599, 6.811, 24.502], [0.148, 0.052, 20.594], [0.106, 7.664, 20.808], [6.93, 5.53, 20.493], [1.856, 9.298, 22.743], [5.316, 6.769, 20.405], [3.366, 2.774, 20.876], [7.101, 4.372, 24.576], [1.566, 4.981, 19.527], [3.598, 4.369, 24.577], [0.104, 8.182, 23.023], [5.349, 5.52, 24.141], [8.85, 4.039, 22.76], [7.071, 8.078, 20.773], [3.607, 9.608, 24.561], [8.854, 0.257, 24.149], [0.136, 9.096, 18.999], [5.349, 4.04, 22.765], [0.103, 4.372, 24.57], [7.104, 8.178, 23.028], [7.399, 4.052, 19.173], [0.1, 6.812, 24.495], [5.347, 6.767, 22.549], [3.85, 5.5, 20.128], [8.712, 6.673, 20.527], [5.358, 9.296, 22.746], [1.854, 6.771, 22.545], [3.411, 0.091, 20.601], [7.71, 5.167, 17.597], [7.098, 1.554, 24.533], [0.106, 9.609, 24.561], [0.103, 1.553, 24.522], [9.036, 1.386, 20.398], [3.605, 8.179, 23.025], [7.098, 6.812, 24.504], [0.063, 3.902, 18.72], [1.954, 8.016, 19.008], [1.868, 2.77, 15.009], [7.26, 2.458, 20.82], [8.845, 6.768, 22.546], [7.108, 9.608, 24.567], [7.165, 8.402, 16.849], [5.487, 3.601, 18.974], [10.416, 8.654, 17.027], [1.853, 5.52, 24.134], [8.884, 7.683, 18.84], [7.099, 2.925, 23.058], [0.104, 2.635, 20.887], [7.106, 8.982, 18.709], [8.851, 5.519, 24.136], [3.679, 7.965, 20.919], [8.612, 10.299, 19.102], [5.356, 0.257, 24.15], [1.857, 1.515, 22.57], [1.861, 5.044, 15.75], [8.854, 9.297, 22.744], [1.857, 0.258, 24.147], [5.104, 7.74, 18.627], [1.811, 1.275, 20.364], [3.606, 9.404, 18.981], [5.619, 10.224, 19.114], [4.526, 7.768, 16.208], [3.881, 1.739, 18.453], [9.85, 6.555, 12.351], [1.364, 8.559, 15.331], [5.733, 6.612, 14.813], [8.902, 2.611, 18.731], [2.458, 1.331, 16.938], [5.721, 3.78, 15.731], [1.673, 10.472, 18.594], [8.581, 0.29, 15.02], [3.294, 8.045, 14.161], [3.097, 4.066, 17.026], [0.222, 6.429, 14.99], [8.001, 4.133, 12.032], [8.923, 6.81, 16.784], [3.546, 9.634, 16.92], [5.199, 1.54, 20.243], [2.621, 5.476, 13.891]]}, "structure_after_r2SCAN": {"cell_angstrom": [10.5, 10.5, 30.0], "elements": "Si O Si Si Si O O Si O O Si O O O O O Si O Si O O O O Si O Si Si O O O O Si O O O Si Si Si O O O Si Si Si Si O Si O O O O O O Si O O Si O O O O O O O O O Si O O Si O O Hf Hf O O O O Hf O Hf O O O O O O O Hf O O O O Hf Hf O O O Hf Hf O O Hf Hf O O O Hf O O O O O O O Hf Hf O Hf O O O O O O O O Hf O Hf O Hf Hf O O Hf O Hf O Hf O Hf Hf O Dy O O Dy O O Dy Cs O Cs O O O Dy Dy O Dy O", "tags": "000101000001100001110101011000110100001110110110101011000011010011101011212221211122111211212222122122212211221122212211112211121211211221221111111111111111111111", "positions_angstrom": [[4.517, 4.554, 6.414], [3.075, 4.313, 7.107], [4.161, 9.939, 6.431], [6.621, 9.467, 12.0], [8.043, 7.101, 6.496], [3.954, 0.601, 10.522], [4.951, 3.144, 5.757], [3.866, 0.668, 8.912], [1.1, 3.578, 8.774], [8.564, 9.489, 8.862], [5.426, 1.963, 6.774], [10.108, 0.629, 10.573], [0.124, 1.721, 12.937], [9.339, 2.092, 8.502], [1.422, 2.11, 6.666], [8.844, 5.83, 5.9], [1.598, 0.598, 7.247], [1.826, 7.254, 11.904], [3.228, 1.548, 11.667], [8.111, 9.655, 11.428], [9.036, 8.365, 6.558], [6.784, 6.285, 12.262], [6.899, 2.22, 7.34], [6.788, 7.066, 13.773], [2.257, 0.732, 8.726], [5.563, 6.854, 11.251], [9.3, 9.722, 10.343], [7.51, 6.721, 7.994], [4.508, 1.939, 8.128], [8.569, 0.456, 6.605], [6.848, 2.621, 10.737], [0.348, 7.889, 12.053], [5.689, 4.797, 7.52], [4.216, 6.478, 11.972], [2.621, 10.382, 6.211], [6.006, 6.187, 8.293], [9.541, 4.578, 6.615], [8.461, 1.982, 7.121], [6.034, 0.429, 12.279], [5.8, 6.039, 9.879], [10.375, 8.557, 10.628], [9.264, 9.726, 7.395], [6.046, 2.064, 12.009], [2.959, 6.775, 12.995], [1.624, 3.633, 7.221], [1.85, 2.174, 11.026], [0.286, 1.873, 11.339], [5.227, 0.574, 5.959], [5.786, 8.452, 11.029], [0.638, 4.596, 6.356], [4.456, 2.528, 12.051], [5.017, 7.252, 7.572], [0.225, 8.818, 13.336], [1.394, 1.446, 13.98], [9.304, 4.631, 8.249], [4.519, 5.859, 5.423], [5.155, 7.275, 5.946], [0.322, 10.137, 7.44], [6.687, 8.664, 13.428], [2.658, 0.906, 13.048], [6.736, 7.377, 5.562], [2.532, 6.677, 16.271], [4.384, 8.617, 5.524], [4.37, 9.854, 8.07], [8.276, 6.796, 14.369], [9.918, 3.246, 10.765], [9.614, 5.997, 13.717], [8.979, 3.137, 6.099], [1.09, 0.296, 15.075], [10.008, 3.449, 9.134], [6.839, 2.813, 13.215], [9.219, 4.468, 13.592], [3.341, 2.861, 22.843], [1.809, 6.602, 20.23], [8.584, 1.45, 22.358], [3.343, 1.489, 24.318], [1.594, 3.979, 22.541], [-0.028, 4.834, 16.845], [-0.158, 2.864, 22.839], [9.072, 4.89, 19.704], [3.17, 3.722, 18.823], [1.287, 2.456, 18.475], [5.089, 1.45, 22.357], [3.339, 6.748, 24.289], [-0.113, -0.009, 20.391], [-0.145, 7.608, 20.602], [6.682, 5.481, 20.261], [1.596, 9.236, 22.529], [5.071, 6.71, 20.206], [3.117, 2.698, 20.679], [6.841, 4.309, 24.362], [1.315, 4.908, 19.373], [3.338, 4.306, 24.364], [-0.156, 8.119, 22.81], [5.089, 5.457, 23.927], [8.59, 3.976, 22.547], [6.82, 8.019, 20.562], [3.347, 9.545, 24.348], [8.594, 0.194, 23.935], [-0.107, 9.041, 18.813], [5.089, 3.977, 22.552], [-0.157, 4.309, 24.356], [6.844, 8.115, 22.814], [7.16, 3.994, 18.957], [-0.16, 6.749, 24.281], [5.087, 6.704, 22.335], [3.6, 5.461, 19.918], [8.46, 6.61, 20.321], [5.098, 9.233, 22.532], [1.594, 6.708, 22.331], [3.166, 0.027, 20.404], [7.484, 5.098, 17.386], [6.838, 1.491, 24.319], [-0.154, 9.546, 24.348], [-0.157, 1.49, 24.309], [8.778, 1.333, 20.184], [3.345, 8.116, 22.811], [6.838, 6.749, 24.29], [-0.169, 3.844, 18.529], [1.696, 7.946, 18.802], [1.735, 2.736, 14.888], [7.019, 2.404, 20.608], [8.585, 6.705, 22.332], [6.848, 9.546, 24.353], [6.924, 8.322, 16.653], [5.247, 3.549, 18.808], [10.221, 8.593, 16.844], [1.593, 5.457, 23.92], [8.649, 7.633, 18.642], [6.839, 2.863, 22.845], [-0.157, 2.576, 20.669], [6.865, 8.913, 18.51], [8.591, 5.457, 23.922], [3.428, 7.913, 20.7], [8.351, 10.25, 18.885], [5.096, 0.195, 23.936], [1.597, 1.452, 22.356], [1.721, 5.014, 15.601], [8.594, 9.234, 22.53], [1.597, 0.195, 23.934], [4.884, 7.667, 18.422], [1.56, 1.205, 20.18], [3.359, 9.331, 18.79], [5.366, 10.143, 18.912], [4.458, 7.714, 16.061], [3.695, 1.681, 18.265], [9.823, 6.585, 12.218], [1.329, 8.532, 15.274], [5.676, 6.484, 14.704], [8.672, 2.548, 18.508], [2.26, 1.299, 16.794], [5.465, 3.646, 15.534], [1.447, 10.417, 18.414], [8.496, 0.225, 15.022], [3.251, 7.977, 14.048], [2.891, 3.998, 16.884], [0.18, 6.43, 14.841], [7.935, 4.123, 11.913], [8.797, 6.706, 16.629], [3.293, 9.541, 16.719], [4.969, 1.468, 20.042], [2.552, 5.41, 13.767]]}, "notes_on_the_results": {"known_limit": "Where our DFT code holds a lanthanide's 4f shell in the core, it uses pslibrary's PAW files with an added f projector. That projector was set by agreement with VASP, so a repeat in VASP isn't wholly independent. "}, "run_times": ["melt and quench of 2 cells with the learned potential PET-MAD, 64 runs (162 atoms): 1,912 to 5,877 s each on 4 vCPUs (AMD EPYC, Intel Xeon).", "r²SCAN relaxation in our DFT code, 126 runs (162 atoms): 134 to 1,678 s each on 16 vCPUs (AMD EPYC, Intel Xeon).", "HSE06 single point in our DFT code, 4 runs (162 atoms): 499 to 772 s each on 16 vCPUs (AMD EPYC)."]}